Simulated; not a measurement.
{"formula": "C14H22CoN4O10", "space_group": "P-1", "property": "effective masses", "method": {"name": "r²SCAN+rVV10 without spin–orbit coupling or phonons, as the bare bands' conductivity masses, averaged over each edge's carriers at 300 K", "program": "The DFT code and BoltzTraP2 26.3.1"}, "notes": ["A carrier's mass is the harmonic mean over directions.", "The distance to the next band is the least at one k-point, among the states within 0.1 eV of the edge.", "A density-of-states mass is that of one band with both spins which would hold as many carriers.", "The moments are held in their order, which a real crystal may have lost at 300 K. Another order, even of nearly the same energy, can halve or double a heavy mass.", "Values are capped at 50 mₑ. A heavier mass is only rough, and the interpolation's noise can make it far too light.", "Coordinates of k are in the reciprocal axes of the conventional cell.", "The remaining notes are on the crystal's structure and ground state.", "Without a U, the gap in r²SCAN+rVV10 of a compound with moments on an open d shell can be several times too narrow.", "r²SCAN+rVV10 can choose the wrong magnetic order, or give one to a crystal that really has none."], "caution": "Some of these results are doubtful; see the notes after them.", "structure": {"cell": {"a": 7.536, "b": 8.109, "c": 8.796, "alpha": 96.84, "beta": 114.31, "gamma": 108.85}, "sites": [["N", "2i", 0.1401, 0.0103, 0.2671], ["N", "2i", 0.3236, 0.5955, 0.8999], ["H", "2i", 0.0369, 0.7357, 0.7221], ["H", "2i", 0.1508, 0.7634, 0.1987], ["H", "2i", 0.1899, 0.4077, 0.4753], ["H", "2i", 0.2009, 0.3455, 0.0111], ["H", "2i", 0.2245, 0.5261, 0.2464], ["H", "2i", 0.2846, 0.7309, 0.4991], ["H", "2i", 0.303, 0.8911, 0.0062], ["H", "2i", 0.2962, 0.2539, 0.6708], ["H", "2i", 0.3552, 0.9827, 0.7403], ["H", "2i", 0.4047, 0.1074, 0.0693], ["H", "2i", 0.4124, 0.4279, 0.3177], ["Co", "1a", 0, 0, 0], ["C", "2i", 0.1358, 0.3072, 0.3536], ["C", "2i", 0.1818, 0.8676, 0.307], ["C", "2i", 0.1821, 0.1475, 0.3974], ["C", "2i", 0.2417, 0.3982, 0.2539], ["C", "2i", 0.2577, 0.8506, 0.4741], ["C", "2i", 0.2648, 0.1419, 0.5693], ["C", "2i", 0.2994, 0.9907, 0.6079], ["O", "2i", 0.1414, 0.2817, 0.0799], ["O", "2i", 0.2745, 0.9992, 0.9877], ["O", "2i", 0.2735, 0.4276, 0.8709], ["O", "2i", 0.3138, 0.6808, 0.0227], ["O", "2i", 0.3821, 0.6766, 0.8049]], "relaxed_in": "r²SCAN+rVV10", "starting_structure": "a measured one from the Crystallography Open Database"}, "values": {"electron_mass_mₑ": "over 50", "electron_masses_by_direction_mₑ": {"at 20° from the normal to the ab plane": "over 50", "at 5° from b": "over 50", "at 18° from [10−1]": "over 50"}, "electron_density_of_states_mass_mₑ": 15, "effective_density_of_conduction_states_at_300_K_per_cm3": 1.5e+21, "conduction_bottom_at": "zone-boundary point k = (0.5, −0.5, 0)", "distance_to_the_next_conduction_band_of_its_spin_eV": 0.65, "distance_to_the_conduction_bottom_of_the_other_spin_eV": 0.66, "hole_mass_mₑ": 26, "hole_masses_by_direction_mₑ": {"at 17° from the normal to the ab plane": 10, "along a": 49, "normal to the ac plane": "over 50"}, "hole_density_of_states_mass_mₑ": 9.1, "effective_density_of_valence_states_at_300_K_per_cm3": 6.9e+20, "valence_top_at": "zone-boundary point k = (0, 0.5, 0)", "distance_to_the_next_valence_band_of_its_spin_eV": 0.22, "distance_to_the_valence_top_of_the_other_spin_eV": 0.36}, "ground_state": {"method": "r²SCAN+rVV10", "program": "dft", "energy_above_hull_meV_per_atom": 321, "magnetic_order": "ferromagnetic", "kind_of_order_is_decided_in_this_method": false}, "notes_on_the_results": {"notes": ["Electrons, whose edge lies at the zone-boundary point k = (0.5, −0.5, 0): 100 mₑ at 20° from the normal to the ab plane, 440 at 5° from b and 1100 at 18° from [10−1], with a harmonic mean of 230. Their density-of-states mass, that of one band with both spins which would hold as many carriers as all their valleys do, is 15.3 mₑ. At the edge's own wavevector, the next band of its spin lies 0.73 eV higher. Among the states within 0.1 eV of the edge, that vertical distance falls to about 0.65 eV. The other spin's edge lies about 0.66 eV higher.", "Holes, whose edge lies at the zone-boundary point k = (0, 0.5, 0): 10.4 mₑ at 17° from the normal to the ab plane, 49.0 along a and 1400 normal to the ac plane, with a harmonic mean of 25.5. Their density-of-states mass, that of one band with both spins which would hold as many carriers as all their valleys do, is 9.13 mₑ. At the edge's own wavevector, the next band of its spin lies 0.29 eV lower. Among the states within 0.1 eV of the edge, that vertical distance falls to about 0.22 eV. The other spin's edge lies about 0.36 eV lower.", "HSE06 puts the conduction bottom near k = (0.33, 0.33, −0.33), so the electrons' masses may differ from these.", "The gap of these bands, 1.77 eV, is well under HSE06's, 4.43, but HSE06 can overstate the gaps of such compounds, so either may be the nearer.", "The remaining notes are on the crystal's structure and ground state.", "Its volume ends 5% smaller than in the measured structure from which it began. The calculation leaves out thermal and zero-point expansion.", "The magnetic order is undecided, since the lowest states are too close to rank with confidence. The spins lie 7.5 Å or more apart and hardly couple, so they would be paramagnetic at all but the lowest temperatures."], "on_the_method": {"known_error": "We have no test on magnets or on crystals of molecules or on bands as narrow as its electrons' and holes', whose masses depend strongly on the functional, and whose real carriers often hop as small polarons."}}, "run_times": {"this_property": ["r²SCAN+rVV10 single point with band energies, 4 runs (51 atoms, 96 k-points, spin-polarised): from 88 s (bands at 110 k-points) to 2.3 min (bands at 320 k-points) on 16 vCPUs, summing to 7.7 min.", "BoltzTraP2, band interpolation and Boltzmann transport (51 atoms, 4 bands, 131 irreducible k-points): 4 s on 4 vCPUs (AMD EPYC).", "Together these used 2.1 vCPU-hours."]}}